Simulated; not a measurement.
{"formula": "CuCd3Br8", "space_group": "C2/m", "property": "effective masses", "method": {"name": "r²SCAN+rVV10 without spin–orbit coupling or phonons, as the bare bands' conductivity masses, averaged over each edge's carriers at 300 K", "program": "The DFT code and BoltzTraP2 26.3.1"}, "notes": ["The layers lie in the ab plane.", "A carrier's mass is the harmonic mean over directions.", "The distance to the next band is the least at one k-point, among the states within 0.1 eV of the edge.", "The masses are averaged over magnetic domains.", "The moments are held in their order, which a real crystal may have lost at 300 K. Another order, even of nearly the same energy, can halve or double a heavy mass.", "Values are capped at 50 mₑ. A heavier mass is only rough, and the interpolation's noise can make it far too light.", "The remaining notes are on the crystal's structure and ground state.", "Without a U, the gap in r²SCAN+rVV10 of a compound with moments on an open d shell can be several times too narrow.", "r²SCAN+rVV10 can choose the wrong magnetic order, or give one to a crystal that really has none."], "caution": "Some of these results are doubtful; see the notes after them.", "values": {"electron_mass_mₑ": 47, "electron_masses_by_direction_mₑ": {"along b": 34, "at 2° from c": 35, "at 2° from the normal to the bc plane": "over 50"}, "electron_mass_within_layers_mₑ": 46, "electron_density_of_states_mass_mₑ": 16, "effective_density_of_conduction_states_at_300_K_per_cm3": 1.6e+21, "distance_to_the_next_conduction_band_of_its_spin_eV": 2.21, "hole_mass_mₑ": 3.4, "hole_masses_by_direction_mₑ": {"at 4° from the normal to the bc plane": 2.4, "along b": 4.3, "at 4° from c": 4.4}, "hole_mass_within_layers_mₑ": 3.3, "hole_density_of_states_mass_mₑ": 3.1, "effective_density_of_valence_states_at_300_K_per_cm3": 1.4e+20, "distance_to_the_next_valence_band_of_its_spin_eV": 0.04}, "structure": {"cell": {"a": 13.801, "b": 7.762, "c": 7.628, "beta": 125.28}, "sites": [["Cu", "2a", 0, 0, 0], ["Cd", "2b", 0, 0.5, 0], ["Cd", "4e", 0.25, 0.25, 0], ["Br", "4i", 0.2678, 0, 0.2636], ["Br", "4i", 0.2559, 0, 0.7469], ["Br", "8j", -0.0018, 0.2225, 0.7658]], "relaxed_in": "r²SCAN+rVV10", "starting_structure": "a calculated one from the Alexandria database"}, "ground_state": {"method": "r²SCAN+rVV10", "program": "dft", "energy_above_hull_meV_per_atom": 22, "magnetic_order": "antiferromagnetic"}, "notes_on_the_results": {"notes": ["Electrons: 33.9 mₑ along b, 35.1 at 2° from c and 190 at 2° from the normal to the bc plane, with a harmonic mean of 47.5. Within the layers the mass runs from 33.9 mₑ along b to 74 along a, with a harmonic mean of 46.4, or 40.4 with the heavier counted as 50. Their density-of-states mass, with all bands and valleys, is 15.8 mₑ. At the edge's own wavevector, the next band of its spin lies 3.29 eV higher. Among the states within 0.1 eV of the edge, that vertical distance falls to about 2.21 eV.", "The gap of these bands, 0.86 eV, is well under HSE06's, 2.12, but HSE06 can overstate the gaps of such compounds, so either may be the nearer.", "The magnetic cell is twice as large as the crystal's primitive cell. That folds the bands, so the next band can be the same one, brought from another wavevector.", "The remaining notes are on the crystal's structure and ground state.", "The crystal's relaxation moved far from the starting structure."], "on_the_method": {"known_error": "We have no test on magnets or on bands as narrow as its electrons' and holes', whose masses depend strongly on the functional, and whose real carriers often hop as small polarons."}}, "run_times": {"this_property": ["r²SCAN+rVV10 single point with band energies, 5 runs (24 atoms, 150 k-points, spin-polarised): from 2.3 min (bands at 46 k-points) to 7.5 min (bands at 305 k-points) on 16 vCPUs (Intel Xeon), summing to 22 min.", "BoltzTraP2, band interpolation and Boltzmann transport (24 atoms, 16 bands, 472 irreducible k-points): 7 s on 4 vCPUs (AMD EPYC).", "Together these used 5.8 vCPU-hours."]}}